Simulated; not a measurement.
{"formula": "CaMgAuIn", "space_group": "C2/m", "property": "electric field gradients and quadrupole couplings", "method": {"name": "r²SCAN", "program": "dft", "known_error": "These runs use's own PAW data, which differ from the ground state's."}, "notes": ["The gradients are for atoms at rest. Vzz is the tensor's principal value of largest size. A coupling is the size of eQVzz/h, for the isotope's tabulated quadrupole moment Q (Stone, IAEA, INDC(NDS)-0833, 2021).", "Spin–orbit coupling is left out, which can move the gradients at and beside Au and In. In our tests it moved some heavy elements' by next to nothing, and Bi's in Bi₂Se₃ by over half."], "caution": "Some of these results are doubtful; see the notes after them.", "values": {"sites": {"Ca": {"Vzz_1e21_V_per_m2": 2.5, "asymmetry": 0.57, "isotope": "43Ca", "quadrupole_coupling_size_MHz": 2.47, "highest_NQR_line_MHz": 0.51}, "Mg": {"Vzz_1e21_V_per_m2": 1.29, "asymmetry": 0.54, "isotope": "25Mg", "quadrupole_coupling_size_MHz": 6.23, "highest_NQR_line_MHz": 1.78}, "Au": {"Vzz_1e21_V_per_m2": 13.8, "asymmetry": 0.15, "Vzz_axis": "towards a neighbouring Ca", "isotope": "197Au", "quadrupole_coupling_size_MHz": 183, "highest_NQR_line_MHz": 91.7}, "In": {"Vzz_1e21_V_per_m2": 7.49, "asymmetry": 0.48, "isotope": "115In", "quadrupole_coupling_size_MHz": 140, "highest_NQR_line_MHz": 22.9}}}, "structure": {"cell": {"a": 10.522, "b": 4.524, "c": 7.994, "beta": 91.19}, "sites": [["Ca", "4i", 0.0629, 0, 0.2552], ["Mg", "4i", 0.3455, 0, 0.0586], ["Au", "4i", 0.2251, 0, 0.7545], ["In", "4i", 0.3578, 0, 0.4451]], "relaxed_in": "r²SCAN", "starting_structure": "a calculated one from the Open Quantum Materials Database"}, "ground_state": {"method": "r²SCAN", "program": "dft", "energy_above_hull_meV_per_atom": 40, "magnetic_order": "none"}, "notes_on_the_results": {"notes": ["By Löwdin's projections in the DFT code, Au's d orbitals hold 9.70 electrons, and dxy + dx²−y² − (dxz + dyz)/2 − dz² is 0.00, with z along the axis of Vzz. These counts move charge from anions to cations, so they compare only between sites with like neighbours, and to about 0.03 electron. A positive imbalance makes Vzz more positive, but uneven p orbitals, which aren't counted, often outweigh it.", "The gradient at Au is less sure than the known error says. Those of linear gold(I) were 11 to 38% too small, and those of square-planar gold(III) up to 1.9 mm/s off, most of all where the measured one is near zero.", "At Ca, Mg and In, a coarser mesh of k-points may change the gradient by up to a quarter, or by 0.04 × 10²¹ V/m² where it is small."]}, "run_times": {"this_property": ["r²SCAN single point with electric field gradients (8 atoms, 2,160 k-points): 32 s on 16 vCPUs (Intel Xeon).", "r²SCAN single point with electric field gradients on a coarser k-mesh as a check (8 atoms, 980 k-points): 2.5 min on 4 vCPUs (Intel Xeon).", "r²SCAN single point (8 atoms, 480 k-points): 19 s on 16 vCPUs (Intel Xeon).", "Together these used 24 vCPU-minutes."]}}